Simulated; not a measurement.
{"formula": "GaSe", "space_group": "C2/m", "property": "lattice thermal conductivity", "of": {"temperature_K": 600}, "method": {"name": "the phonons' Boltzmann equation with three-phonon, four-phonon and isotope scattering, and wave-like tunnelling between branches, on forces from r²SCAN+rVV10", "program": "The DFT code, phono3py 4.13 and FourPhonon 1.3, with our own scripts for the force constants", "known_error": "In our test of r²SCAN+rVV10 near 300 K on 14 crystals of layers or chains, and none of molecules, it was typically a factor of 1.4 from the measured value, and mostly too high."}, "notes": ["The conductivity is a mean over directions, for the perfect lattice as it is at 0 K, whether or not that survives to this temperature.", "The force constants were fitted to the forces in 118 randomly displaced supercells, with Born charges found by perturbation theory with r²SCAN.", "Across weak bonds the value is the least sure: in three layered crystals, other random supercells moved it by 11 to 24%, and the ratio of the best direction to the worst by up to 37%.", "The strongest bonds set the cubic forces' share, which says little of a loosely held atom.", "The carriers' medians are weighted by the heat that each mode carries, and that of the free path needn't be the product of the other two. These medians follow whichever modes still carry the heat, so more scattering can raise them.", "The carriers' speed along a direction is only its part that way, and the figures that name no direction are of the mean.", "Branches are counted from the lowest at each wavevector.", "The phonons' mesh has 714 wavevectors, and a listed mode's share of the heat is that of all its equivalent wavevectors together. The modes nearest Γ also stand for the longer waves that the mesh misses, so their shares, and those of the lowest frequencies, depend on the mesh.", "Tunnelling between branches is in the conductivity, and is left out of the shares of the heat and of the medians.", "An element's sites are numbered in the order in which the structure lists them.", "Wavevectors q are in the reciprocal axes of the conventional cell.", "The remaining notes are on the crystal's structure and ground state.", "The gap in r²SCAN+rVV10 is typically 20 to 30% too narrow, by our tests."], "values": {"conductivity_W_per_m_K": 3.7, "conductivity_by_axis_W_per_m_K": {"a": 1.5, "b": 7.0, "c": 1.9}, "principal_conductivities_W_per_m_K": [0.66, 3.4, 7.0], "isotopically_pure_conductivity_W_per_m_K": 3.7, "conductivity_in_100_nm_grains_W_per_m_K": 2.5, "conductivity_by_axis_within_one_100_nm_grain_W_per_m_K": {"a": 0.89, "b": 5.0, "c": 1.2}, "frequency_below_which_heat_is_carried_in_100_nm_grains_cm-1": {"50%": 51, "90%": 101}, "percent_of_heat_by_the_lowest_three_branches_in_100_nm_grains": 55, "lattice_thermal_diffusivity_mm2_per_s": 2.2, "isochoric_heat_capacity_MJ_per_m3_K": 1.65, "heat_carriers": {"median_free_path_nm": 29, "median_speed_km_per_s": 1.8, "median_lifetime_ps": 15, "percent_of_heat_capacity_that_carries_half_the_heat": 1.8}, "heat_carriers_along_the_best_direction": {"median_speed_km_per_s": 1.6, "median_lifetime_ps": 13, "percent_of_heat_capacity_that_carries_half_the_heat": 2.0}, "heat_carriers_along_the_worst_direction": {"median_speed_km_per_s": 0.86, "median_lifetime_ps": 29, "percent_of_heat_capacity_that_carries_half_the_heat": 0.25}, "frequency_below_which_heat_is_carried_cm-1": {"50%": 40, "90%": 95}, "percent_of_heat_by_frequency_cm-1": {"0 to 20": 17, "20 to 40": 32, "40 to 60": 23, "60 to 80": 13, "80 to 100": 8, "100 to 120": 5, "over 120": 3}, "percent_of_heat_by_branch": {"1": 16, "2": 25, "3": 24, "4": 8, "5": 5, "6": 3, "7 to 36": 18}, "modes_that_carry_the_most_heat": [{"branch": 3, "at": "q = (0, 1/17, 1/7)", "equivalent_wavevectors": 4, "frequency_cm-1": 27, "speed_km_per_s": 3.9, "lifetime_ps": 68, "percent_of_heat": 3.6}, {"branch": 2, "at": "q = (0, 0, 1/7)", "equivalent_wavevectors": 2, "frequency_cm-1": 9, "speed_km_per_s": 2.1, "lifetime_ps": 400, "percent_of_heat": 3.2}, {"branch": 3, "at": "q = (0, 1/17, 0)", "equivalent_wavevectors": 2, "frequency_cm-1": 23, "speed_km_per_s": 4.3, "lifetime_ps": 76, "percent_of_heat": 2.8}, {"branch": 2, "at": "q = (1/3, 1/17, 0)", "equivalent_wavevectors": 4, "frequency_cm-1": 19, "speed_km_per_s": 2.3, "lifetime_ps": 86, "percent_of_heat": 1.8}, {"branch": 3, "at": "q = (0, 0, 1/7)", "equivalent_wavevectors": 2, "frequency_cm-1": 20, "speed_km_per_s": 4.0, "lifetime_ps": 61, "percent_of_heat": 1.8}, {"branch": 3, "at": "q = (1/3, 1/17, −1/7)", "equivalent_wavevectors": 4, "frequency_cm-1": 26, "speed_km_per_s": 3.7, "lifetime_ps": 33, "percent_of_heat": 1.8}, {"branch": 3, "at": "q = (1/3, 0, 0)", "equivalent_wavevectors": 2, "frequency_cm-1": 22, "speed_km_per_s": 3.4, "lifetime_ps": 58, "percent_of_heat": 1.7}, {"branch": 3, "at": "q = (1/3, 1/17, 0)", "equivalent_wavevectors": 4, "frequency_cm-1": 31, "speed_km_per_s": 3.6, "lifetime_ps": 30, "percent_of_heat": 1.6}], "heat_capacity_weighted_anharmonic_linewidth_percent_of_frequency": 1.8, "cubic_forces_at_classical_thermal_displacements_percent_of_harmonic": 24, "four_phonon_percent_of_heat_carrying_phonons_scattering": 13, "tunnelling_percent_of_conductivity": 3}, "structure": {"cell": {"a": 16.601, "b": 3.757, "c": 9.818, "beta": 104.74}, "sites": [["Ga", "4i", 0.0665, 0, 0.0876], ["Ga", "4i", 0.2539, 0, 0.699], ["Ga", "4i", 0.3623, 0, 0.5754], ["Se", "4i", 0.0441, 0, 0.3296], ["Se", "4i", 0.3438, 0, 0.3202], ["Se", "4i", 0.3423, 0, 0.9418]], "relaxed_in": "r²SCAN+rVV10", "starting_structure": "a calculated one from the Alexandria database"}, "ground_state": {"method": "r²SCAN+rVV10", "program": "dft", "energy_above_hull_meV_per_atom": 17, "magnetic_order": "none"}, "notes_on_the_results": {"notes": ["The direction of the lowest principal value lies 33° from a.", "The conductivity would be 17% higher without four-phonon scattering, and 9% lower in the relaxation-time approximation.", "Our own correction for the longest sound waves, which phono3py's mesh samples poorly, gives 10% of the conductivity.", "The grains' walls are taken to scatter every phonon. The conductivity in grains includes 0.10 W/(m K) of tunnelling, which was calculated again with the walls' scattering added to the modes' widths. The values by axis within one grain include tunnelling.", "By the fitted force constants, the lowest optical mode at Γ is 52 cm⁻¹, with 53% of its kinetic energy on Se (23% on Se1 and 18% on Se2) and 47% on Ga (19% on Ga2 and 19% on Ga3); and the lowest mode of the waves that double the cell, at q = (0, 0, 1/2), is 13 cm⁻¹, with 59% of its kinetic energy on Se (30% on Se3 and 18% on Se1) and 41% on Ga (30% on Ga1). Under 40 cm⁻¹ the fit can be off by tens of cm⁻¹, and can hide a weak instability. A mode can be low because its atoms are heavy, so these shares needn't show which atom is held most loosely.", "A separate calculation of its harmonic spectrum, by frozen waves, found no imaginary mode at its own wavevectors.", "The remaining notes are on the crystal's structure and ground state.", "The crystal lies 17 meV per atom above another structure of this formula, a measured one (COD 2105478) in space group P-6m2."]}, "run_times": {"this_property": ["Drawing of randomly displaced supercells: 2 s on 4 vCPUs (AMD EPYC).", "r²SCAN+rVV10 single point, 122 runs: from 6 s (48 atoms, 5 k-points) to 61 s (60 atoms, 2×2×2 k-mesh) on 16 vCPUs, summing to 35 min.", "r²SCAN DFPT permittivity and Born charges with their ground state (12 atoms, 60 k-points, further k-points of its own for the field's response): 51 s on 16 vCPUs (AMD EPYC).", "phono3py and FourPhonon, phonon Boltzmann transport with three-phonon scattering and randomly sampled four-phonon processes, after a fit of force constants to given forces (12 atoms, 714 three-phonon q-points): 5.9 min on 16 vCPUs (AMD EPYC).", "Together these used 11 vCPU-hours."]}}